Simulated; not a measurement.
{"material": "amorphous As₃₃Se₄₃S₂₄", "nominal_atomic_percent": {"As": 33.0, "S": 24.0, "Se": 43.0}, "how_its_cells_were_made": "A learned potential (a NEP) cooled 6 melts of about 100 atoms (starting temperature 1200 K) at 0.7 K/ps, under 0.3 GPa, and another, PET-MAD, annealed them. VASP, in r²SCAN+rVV10 without spin, then relaxed each glass's atoms and volume at 0 K. The melts were cooled under a load, which was chosen to bring six trial glasses near their measured densities. So fast a quench leaves more disorder than a real glass has, and the composition may really crystallise or unmix.", "cell": "Number 6 of 6. One cell's values scatter about the glass's.", "atoms_in_the_cell": {"As": 34, "S": 25, "Se": 44}, "structure": {"method": "A learned potential's quench, last relaxed in r²SCAN+rVV10 by our DFT code.", "cubic_cell_side_angstrom": 14.307, "positions_angstrom": {"As": [[13.34, 0.51, 0.09], [9.13, 8.21, 12.02], [11.88, 2.26, 2.86], [8.88, 10.5, 3.48], [6.65, 10.43, 13.47], [6.27, 2.36, 5.87], [2.35, 0.26, 0.66], [8.91, 2.09, 13.52], [13.03, 13.83, 5.23], [13.42, 6.22, 1.71], [14.11, 10.73, 5.51], [1.54, 3.33, 13.28], [8.19, 2.79, 9.95], [2.35, 5.74, 1.62], [8.25, 7.95, 1.36], [9.05, 1.17, 4.65], [6.78, 6.59, 9.55], [6.23, 5.69, 13.59], [3.9, 12.34, 12.55], [11.4, 4.52, 5.39], [9.97, 7.73, 7.69], [10.86, 14.19, 11.18], [3.42, 6.09, 5.04], [11.3, 7.85, 4.35], [0.51, 9.45, 11.66], [14.22, 1.98, 10.61], [13.6, 2.61, 7.21], [10.08, 13.56, 7.98], [13.0, 9.97, 0.35], [4.66, 3.71, 8.73], [2.74, 13.49, 4.16], [4.04, 8.94, 9.94], [7.4, 12.51, 5.84], [0.68, 12.87, 11.13]], "S": [[4.59, 6.91, 9.13], [8.89, 11.95, 1.73], [11.23, 2.33, 5.69], [10.19, 12.4, 9.96], [0.9, 7.75, 10.16], [9.85, 1.24, 2.53], [4.77, 7.74, 5.9], [7.95, 3.17, 4.58], [7.84, 13.8, 7.7], [7.97, 7.5, 4.6], [9.07, 9.48, 8.83], [10.97, 9.71, 3.06], [14.03, 12.29, 3.88], [6.16, 4.31, 7.11], [8.34, 6.32, 2.98], [3.61, 10.16, 13.34], [11.14, 4.7, 8.71], [11.32, 4.44, 3.08], [2.03, 8.76, 8.79], [0.51, 4.61, 2.42], [14.13, 14.25, 9.57], [12.01, 11.74, 13.58], [1.78, 1.59, 11.82], [2.6, 10.58, 0.75], [4.79, 4.87, 3.73]], "Se": [[5.35, 10.39, 8.37], [9.52, 3.67, 11.72], [3.87, 6.35, 13.04], [13.09, 12.25, 7.07], [2.15, 10.96, 6.28], [0.64, 11.4, 0.06], [7.0, 14.11, 4.07], [13.76, 11.03, 10.2], [3.17, 11.11, 4.19], [9.39, 6.71, 13.98], [0.42, 0.64, 2.07], [4.09, 13.96, 2.22], [6.75, 11.85, 1.22], [2.93, 4.64, 11.78], [4.81, 1.33, 9.01], [4.38, 2.8, 4.41], [13.61, 7.71, 3.7], [2.9, 0.92, 7.62], [6.35, 3.91, 0.92], [12.18, 2.57, 0.41], [2.96, 12.34, 10.34], [6.13, 12.08, 11.76], [6.51, 2.14, 13.68], [3.22, 2.51, 0.5], [6.76, 8.03, 11.5], [6.18, 4.24, 10.6], [5.91, 7.47, 0.85], [9.02, 10.38, 13.06], [13.79, 4.66, 6.01], [8.68, 0.07, 12.22], [7.08, 8.99, 7.74], [1.05, 3.2, 8.86], [0.9, 7.14, 0.3], [12.82, 8.56, 12.68], [2.63, 7.5, 3.27], [11.87, 8.68, 6.56], [0.57, 1.08, 5.72], [9.68, 11.86, 5.34], [10.65, 1.31, 9.2], [4.29, 14.17, 5.91], [9.04, 4.23, 8.15], [11.57, 13.3, 0.78], [11.03, 6.71, 9.6], [6.02, 8.61, 4.34]]}}, "density": {"method": "The volume that VASP's r²SCAN+rVV10 gave after the learned potential's quench.", "known_error": "It was about 4% under the measured density in 32 chalcogenide glasses and films.", "g_per_cm3": 3.87}, "thermal_conductivity": {"method": "Calculated by the harmonic theory of Allen and Feldman, in r²SCAN+rVV10 without spin, by our plane-wave PAW DFT code. That relaxed the cell's atoms again at its volume, to 0.003 eV/Å, and found its force constants by perturbation theory, at 300 eV and Γ. They were interpolated to 4×4×4 wavevectors, with the long-ranged forces of the Born charges. A mode's diffusivity sums its couplings to the others by the heat flux, and we gave that sum's delta function a Gaussian's standard deviation of 0.42 meV, which is four spacings of the lower half of the modes. The modes have Bose–Einstein statistics, and the structure is frozen at every temperature. Anharmonicity, the long free paths of sound waves, any electrons' heat and a film's interfaces are left out.", "known_error": "It usually reads low, and it failed its check on changes. For about 35 chalcogenide glasses and films at room temperature, it gave a median of about 0.75 of the measured value, and 0.6 to 1.15 for eight in ten. Most bulk selenides read about 0.7, as did Ge₂Sb₂Te₅, the best-measured film, while one laboratory's films and two Te-rich glasses mostly read high. It followed the changes among bulk Ge–Ga–Se glasses, but among like tellurides it did worse than assuming none. Other temperatures are unchecked, and many such glasses soften or crystallise below 600 K.", "cautions": ["Some of these results are doubtful; see the notes after them."], "at_300_k_w_per_m_k": 0.143, "along_x_y_and_z_at_300_k_w_per_m_k": [0.155, 0.126, 0.149], "by_temperature_w_per_m_k": {"100 K": 0.129, "150 K": 0.137, "200 K": 0.14, "250 K": 0.142, "300 K": 0.143, "400 K": 0.144, "500 K": 0.145, "600 K": 0.145}, "notes_on_the_results": {"cautions": ["In this cell, some interpolated modes away from Γ are imaginary, and are left out."]}}, "dielectric_response": {"method": "Perturbation theory in r²SCAN+rVV10 by our DFT code, on one shifted k-point, with the ions' part from the harmonic modes at Γ. One soft mode can dominate that part in a cell.", "known_error": "These weren't checked against measurements, and defect levels in a quenched cell's gap can inflate them. In 99 chalcogenide cells the electronic constant was a median 6% above that of a method in VASP, and the static one 9%.", "electronic_dielectric_constant": 7.28, "static_dielectric_constant": 11.3, "mean_born_charges_e": {"As": 1.8, "S": -1.06, "Se": -0.79}}, "run_times": ["r²SCAN+rVV10 relaxation, perturbation theory with a field and Allen–Feldman sums in our DFT code (103 atoms): 976 s on 16 vCPUs (AMD EPYC)."]}